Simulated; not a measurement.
{"material": "amorphous Mg₅₀Si₅₀ oxide", "family": "silicate glasses and oxynitrides", "design": {"base": "Si", "second": "Mg", "second_percent": 50, "third": null, "third_percent": 0, "fourth": null, "fourth_percent": 0, "nitrogen": 0}, "nominal_atomic_percent": {"Mg": 20.0, "O": 60.0, "Si": 20.0}, "method": "One cell of this glass, which learned potentials quenched from the melt and DFT then relaxed. One cell's values scatter about the glass's. Springs kept the hot anions from pairing. So fast a quench leaves more disorder than a real glass has, and the composition may really crystallise or unmix. VASP then calculated the cells in r²SCAN+rVV10 at one k-point, without spin. A cell counts as relaxed if no force is over 0.15 eV/Å. A learned potential proposes how the ions follow a strain or a field, and directions in which it slides are pinned. That can leave one cell's modulus a fifth too high. The moduli are Voigt's averages, an upper bound. Neighbours are counted within 1.32 times the cation's usual distance to its three nearest anions, and their means are over the cations. The mean bond length averages each kind of bond's median. The formation energy is from the elements' crystals and molecules, whose runs had their own cutoff and k-meshes, with no correction. The electrons' responses are plain r²SCAN's. The spectrum is of independent electrons on a finer mesh, with the empty bands raised by HSE06's shift. Tauc's line is fitted where α is 30,000 to 200,000 per cm, and no gap is given where it ends well below the cells' lowest transitions. The index is at 633 nm, from ε∞ in a finite field, with that spectrum's dispersion.", "check_against_measurements": {"summary": "Against measurements on dense films and bulk glasses of oxides and oxynitrides, this method's mean error, and its root-mean-square error in a change, were: density 1% low and 5% (45 cases); Young's modulus 18% low and 21% (29 cases); index 1% high and 3% (34 cases); dielectric constant κ 3% low and 37% (76 cases); Tauc gap 13% low and 23% (31 cases, and 1 with no value). Over amorphous materials of all sorts, they were 1% high and 2% for 50 bond lengths, and 1% high and 13% for 53 coordination numbers. No formation energy or thermal conductivity was compared.", "properties": {"density": {"bar": "met", "least_change_taken_as_resolved": "12%"}, "Young's modulus": {"bar": "missed, with an error in a change of 21% (23% among films), against a bar of 11% and 64% for predicting no change", "least_change_taken_as_resolved": "26%"}, "refractive index": {"bar": "missed, with an error in a change of 4.1% among films, against a bar of 3.5% and 19% for predicting no change", "least_change_taken_as_resolved": "7%"}, "dielectric constant κ": {"bar": "missed, with an error in a change of 37% (45% among films), against a bar of 15% and 90% for predicting no change", "least_change_taken_as_resolved": "57%"}, "Tauc gap": {"bar": "missed, with an error in a change of 23%, against a bar of 9% and 39% for predicting no change", "least_change_taken_as_resolved": "26%"}, "mean bond length": {"bar": "missed, with an error in a change of 2.7% among films, against a bar of 2% and 22% for predicting no change", "least_change_taken_as_resolved": "4%"}, "mean coordination number": {"bar": "missed, with an error in a change of 13% (15% among films), against a bar of 10% and 69% for predicting no change", "least_change_taken_as_resolved": "17%"}}}, "atoms_in_the_cell": {"Mg": 20, "O": 60, "Si": 20}, "density_g_per_cm3": 2.761, "youngs_modulus_gpa": 99.078, "mean_coordination": 4.475, "mean_bond_length_angstrom": 1.856, "formation_energy_ev_per_atom": -2.988, "static_dielectric_constant": 6.741, "refractive_index": 1.585, "tauc_gap_ev": 5.772, "bulk_modulus_gpa": 71.552, "shear_modulus_gpa": 39.031, "electronic_dielectric_constant": 2.478, "hse06_gap_between_levels_at_gamma_ev": 5.425, "failures": [], "structure_from_the_learned_potential": {"cubic_cell_side_angstrom": 10.683, "positions_angstrom": {"Mg": [[0.3, 9.132, 9.367], [9.98, 0.587, 0.036], [2.175, 5.859, 5.606], [8.475, 2.693, 8.271], [1.988, 4.535, 2.497], [5.523, 0.847, 9.278], [0.641, 0.305, 7.015], [2.917, 6.744, 10.396], [4.583, 0.405, 3.358], [0.631, 3.171, 10.366], [4.984, 6.911, 6.473], [3.982, 1.921, 0.683], [8.728, 8.377, 0.562], [7.479, 5.813, 7.627], [3.878, 9.568, 0.865], [6.433, 8.642, 2.91], [5.077, 3.735, 7.39], [3.268, 7.753, 3.141], [7.288, 5.942, 1.263], [3.136, 1.855, 6.264]], "O": [[0.723, 1.717, 0.996], [0.589, 4.208, 5.716], [7.059, 7.385, 10.578], [3.112, 3.614, 7.177], [2.978, 7.183, 6.944], [0.735, 0.411, 9.262], [1.575, 7.263, 4.37], [9.62, 2.562, 4.557], [10.56, 9.474, 0.667], [8.996, 9.6, 9.574], [0.618, 6.311, 7.048], [3.439, 0.312, 10.134], [4.494, 6.905, 4.506], [9.125, 4.626, 7.505], [3.191, 5.096, 9.366], [4.568, 1.548, 4.949], [7.53, 8.637, 4.607], [0.851, 4.781, 0.705], [1.217, 2.767, 3.321], [9.428, 2.655, 10.064], [8.155, 9.355, 7.179], [2.173, 8.722, 1.69], [0.77, 0.006, 2.922], [0.218, 5.642, 2.931], [7.167, 6.453, 5.858], [3.06, 1.049, 2.231], [10.408, 8.291, 2.843], [5.682, 0.629, 0.699], [7.281, 3.782, 0.437], [7.35, 6.78, 3.054], [5.201, 1.764, 7.373], [5.335, 4.894, 2.955], [5.931, 7.021, 8.215], [2.598, 0.603, 7.609], [4.597, 9.205, 2.712], [6.629, 4.269, 8.605], [2.341, 2.528, 9.526], [5.064, 2.743, 9.912], [3.027, 4.75, 4.22], [8.765, 0.135, 5.088], [6.504, 0.659, 3.18], [7.252, 2.186, 5.823], [8.284, 1.37, 1.226], [0.773, 8.991, 7.335], [6.303, 9.483, 9.103], [5.412, 5.212, 0.345], [7.562, 9.57, 1.577], [1.527, 7.586, 9.273], [1.287, 1.605, 5.596], [3.511, 3.635, 1.488], [5.133, 4.845, 5.832], [4.442, 8.067, 10.309], [6.208, 10.43, 5.908], [9.508, 6.819, 4.761], [7.498, 0.957, 8.711], [3.324, 6.191, 1.703], [9.238, 6.36, 0.894], [9.342, 3.869, 1.795], [0.819, 4.099, 8.419], [9.606, 1.647, 7.021]], "Si": [[4.379, 4.961, 1.618], [7.894, 7.002, 4.567], [2.299, 0.873, 9.14], [8.592, 2.893, 0.758], [0.107, 7.054, 3.798], [6.017, 3.984, 10.085], [4.565, 5.271, 4.382], [7.783, 10.053, 8.622], [0.525, 2.778, 4.837], [5.824, 1.331, 5.945], [1.478, 1.373, 2.372], [0.719, 9.302, 2.033], [10.678, 4.81, 7.177], [5.882, 7.909, 9.583], [10.212, 5.248, 1.482], [8.801, 1.665, 5.617], [2.479, 3.933, 8.601], [7.684, 9.797, 5.699], [1.574, 7.607, 7.638], [6.964, 0.387, 1.688]]}}, "structure_relaxed_by_dft": {"cubic_cell_side_angstrom": 10.649, "positions_angstrom": {"Mg": [[0.289, 9.096, 9.337], [9.934, 0.586, 0.015], [2.194, 5.814, 5.614], [8.437, 2.699, 8.236], [1.995, 4.535, 2.489], [5.494, 0.831, 9.25], [0.628, 0.298, 6.976], [2.894, 6.715, 10.381], [4.573, 0.419, 3.344], [0.628, 3.165, 10.319], [4.991, 6.9, 6.453], [3.969, 1.909, 0.674], [8.69, 8.363, 0.593], [7.453, 5.784, 7.606], [3.864, 9.545, 0.874], [6.393, 8.544, 2.892], [5.059, 3.712, 7.381], [3.261, 7.731, 3.148], [7.279, 5.905, 1.256], [3.102, 1.859, 6.226]], "O": [[0.716, 1.712, 0.974], [0.59, 4.199, 5.687], [7.023, 7.377, 10.585], [3.093, 3.616, 7.132], [2.991, 7.163, 6.925], [0.715, 0.408, 9.218], [1.591, 7.23, 4.381], [9.569, 2.58, 4.516], [10.52, 9.45, 0.673], [8.956, 9.559, 9.551], [0.634, 6.288, 7.029], [3.422, 0.3, 10.093], [4.526, 6.884, 4.477], [9.086, 4.617, 7.474], [3.192, 5.082, 9.334], [4.526, 1.551, 4.931], [7.517, 8.599, 4.577], [0.873, 4.779, 0.688], [1.213, 2.773, 3.294], [9.393, 2.659, 10.019], [8.125, 9.325, 7.148], [2.162, 8.688, 1.704], [0.76, 0.02, 2.929], [0.232, 5.63, 2.922], [7.136, 6.447, 5.856], [3.05, 1.039, 2.213], [10.371, 8.268, 2.864], [5.663, 0.619, 0.697], [7.246, 3.761, 0.458], [7.352, 6.722, 3.045], [5.171, 1.745, 7.356], [5.347, 4.849, 2.941], [5.912, 6.974, 8.214], [2.581, 0.596, 7.561], [4.591, 9.184, 2.714], [6.628, 4.239, 8.58], [2.336, 2.516, 9.482], [5.037, 2.729, 9.868], [3.037, 4.734, 4.207], [8.736, 0.141, 5.052], [6.475, 0.772, 3.176], [7.21, 2.187, 5.797], [8.274, 1.353, 1.212], [0.764, 8.96, 7.306], [6.268, 9.446, 9.074], [5.398, 5.204, 0.335], [7.531, 9.543, 1.63], [1.523, 7.563, 9.255], [1.264, 1.594, 5.556], [3.501, 3.616, 1.477], [5.14, 4.819, 5.826], [4.408, 8.038, 10.292], [6.174, 10.391, 5.865], [9.491, 6.774, 4.775], [7.472, 0.959, 8.68], [3.326, 6.171, 1.714], [9.223, 6.356, 0.877], [9.33, 3.864, 1.786], [0.809, 4.079, 8.389], [9.571, 1.665, 6.984]], "Si": [[4.377, 4.938, 1.614], [7.881, 6.964, 4.561], [2.284, 0.864, 9.096], [8.571, 2.883, 0.759], [0.12, 7.027, 3.81], [5.996, 3.965, 10.054], [4.583, 5.243, 4.37], [7.748, 10.018, 8.592], [0.51, 2.778, 4.802], [5.787, 1.327, 5.919], [1.47, 1.377, 2.354], [0.708, 9.279, 2.043], [10.639, 4.797, 7.146], [5.85, 7.878, 9.572], [10.199, 5.244, 1.468], [8.759, 1.675, 5.58], [2.471, 3.924, 8.566], [7.655, 9.765, 5.664], [1.58, 7.585, 7.616], [6.941, 0.401, 1.706]]}}, "run_times": ["melt and quench on the learned potential PET-MAD-S 1.6, 6 runs (100 atoms): 4,687 to 4,947 s each on 4 vCPUs (AMD EPYC).", "r²SCAN+rVV10 relaxation in VASP, 6 runs (100 atoms): 198 to 355 s each on 16 vCPUs (AMD EPYC, Intel Xeon).", "r²SCAN response to a field in VASP, 4 runs (100 atoms): 458 to 1,205 s each on 16 vCPUs (AMD EPYC, Intel Xeon).", "r²SCAN+rVV10 force constants in VASP, 4 runs (100 atoms): 346 to 596 s each on 16 vCPUs (AMD EPYC, Intel Xeon).", "r²SCAN+rVV10 elastic constants in VASP, 6 runs (100 atoms): 401 to 882 s each on 16 vCPUs (AMD EPYC, Intel Xeon).", "HSE06 levels in VASP, 4 runs (100 atoms): 88 to 197 s each on 16 vCPUs (AMD EPYC, Intel Xeon).", "r²SCAN optical spectrum in VASP, 4 runs (100 atoms): 349 to 568 s each on 16 vCPUs (AMD EPYC, Intel Xeon)."]}